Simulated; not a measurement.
{"formula": "Mg2InGa2", "space_group": "P4/mbm", "property": "Bader charges", "method": {"name": "r²SCAN, with Bader's analysis of the density", "program": "our DFT code", "known_error": "In our tests on over 100 crystals, our DFT code's and VASP's mean charges of an element differed by 0.01 e in the median, and by about 0.3 e at most, in perchlorates, where our DFT code's match a calculation with all the electrons."}, "notes": ["A Bader charge is not an oxidation state: in a salt it's usually smaller, and in an alloy it also counts how the atoms share the space.", "Our own script averages the atoms' charges, and gives any maximum of the density on a bond between two like atoms of a non-metal or metalloid to those atoms.", "Electrons between the atoms, as in an electride, count as an atom's unless the density has a maximum there."], "structure": {"cell": {"a": 7.964, "c": 3.18}, "sites": [["Mg", "4g", 0.1817, 0.6817, 0], ["In", "2b", 0, 0, 0.5], ["Ga", "4h", 0.3838, 0.8838, 0.5]], "relaxed_in": "r²SCAN", "starting_structure": "a calculated one from the Alexandria database"}, "values": {"mean_charges_e": {"Mg": 1.53, "In": -0.38, "Ga": -1.35}, "mean_basin_volumes_Å3": {"Mg": 6.9, "In": 29.2, "Ga": 28.9}}, "ground_state": {"method": "r²SCAN", "program": "our DFT code", "energy_above_hull_meV_per_atom": 66, "magnetic_order": "none"}, "run_times": {"this_property": ["Our DFT code, r²SCAN single point with Bader charges (10 atoms, 450 k-points): 26 s on 4 vCPUs (AMD EPYC)."]}}